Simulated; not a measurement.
{"material": "amorphous Sc₁O₁.₂₉N₀.₁₄ on monolayer MoS₂", "family": "amorphous insulators on monolayer channels", "design": {"channel": "MoS2", "host": "Sc", "guest": null, "share": 0.2, "nitrogen": 0.1}, "what": "one periodic stack of amorphous Sc₁O₁.₂₉N₀.₁₄ and monolayer MoS₂, with two interfaces", "formula": "Mo12Sc49H8N7O67S24", "method": "A stack is periodic, with one perfect trigonal prismatic sheet of 12 formula units between the two faces of a film of the insulator. The film was melted and quenched alone by the learned potential PET-MAD, with every mass set to 25 u, and four hydrogens on each face, which extra anions balance (two H₂O in an oxide). Restraints kept it within 21 Å, the anions apart, and each hydrogen on an anion near its face. That potential, with D3's dispersion, laid the sheet on the film and set the stack's height. Then r²SCAN+rVV10 relaxed its atoms for up to about eight steps at Γ, and r²SCAN at one other k-point lined up the sheet and the film's middle by the potentials at their atoms. The insulator's edges are medians over 6 cells of the glass alone, which PET-MAD quenched and r²SCAN relaxed. They are from PBE0 with 1/ε∞ of exact exchange, in one snapshot of PET-MAD's zero-point and 300 K vibrations. The sheet is cut from the 2H crystal, as r²SCAN+rVV10 relaxes that. Its edges are the free sheet's in HSE06, each moved as spin–orbit coupling moves r²SCAN's. The code is our DFT code, but for the crystal, the spin–orbit shifts and the glass's ε∞, which are VASP's.", "check_against_measurements": {"summary": "This method failed its check, against 20 barriers for holes by photoemission on MoS₂ and WS₂ of one or more layers. A change of insulator was 1.31 eV off (root mean square), where 0.5 was allowed and predicting no change gives 1.28. The values were 1.0 eV off, and the worst, one each of TiO₂ and ZnO, 2.5 eV. Three changes of channel on silica were 0.95 eV off, against 0.57. Six conduction edges by internal photoemission were from 0.4 eV too low to 1.4 eV too high. These figures are from before hydrogen was tethered to the anions in the melt. The channel's gap, which the barrier for electrons subtracts, is unchecked, as are the density, the permittivity and the bonds.", "properties": {}}, "caveats": ["The barriers rest on the dipoles of the film's faces, which the potential and the assumed amount of hydrogen set, and the standard errors leave that out. The potential feels no long-range field, and nothing keeps a film unpolarised. So a stack's barriers are for the film's middle, between faces whose own can differ by 2 eV. An insulator that is grown on a sheet may meet it quite differently, and its screening of the sheet's gap isn't included.", "A stack has a gap if r²SCAN gives it over 0.3 eV at its one k-point. The others are averaged in, and the mean is unsound if they are the majority.", "By our own rule, a cell is partly crystallised if its cations' strongest Bragg peak is over half a perfect crystal's. Glassy ones have 0.15 to 0.4 of it, and some lie between.", "The hybrid's gaps of these glasses can miss those of real films by about 2 eV either way. Silica's is 9.9 eV against a measured 8.9 (Afanas'ev and Stesmans, 2000).", "The quick quench leaves defects in some films, such as molecules of water, or silicon with under four anions."], "this_stack": {"electron_barrier_ev": 2.528, "hole_barrier_ev": 0.439, "r2scan_gap_at_one_k_point_ev": 1.231}, "mean_of_all_stacks": {"electron_barrier_ev": 2.758, "hole_barrier_ev": 0.209, "percent_with_a_gap": 100.0}, "partly_crystallised": false, "strongest_bragg_peak_of_the_cations": 0.381, "closest_pair_across_without_hydrogen": {"atoms": "S–O", "angstrom": 3.07}, "hydrogens_on_no_anion": 0, "oxygens_with_two_or_more_hydrogens": 1, "quench_ps": 14.1, "structure_from_learned_potential": {"lattice_angstrom": [[11.0, 0.0, 0.0], [-5.5, 9.526, 0.0], [0.0, 0.0, 24.601]], "sites_fractional": [["Mo", 0.1931, 0.6775, 0.0557], ["S", 0.8594, 0.346, 0.9923], ["S", 0.8591, 0.345, 0.1189], ["Mo", 0.3607, 0.0129, 0.0566], ["S", 0.0246, 0.6765, 0.9943], ["S", 0.026, 0.6776, 0.1196], ["Mo", 0.1934, 0.1816, 0.0568], ["S", 0.8622, 0.8458, 0.993], ["S", 0.8579, 0.846, 0.1188], ["Mo", 0.3598, 0.5128, 0.0549], ["S", 0.0273, 0.1795, 0.9925], ["S", 0.0246, 0.1795, 0.119], ["Mo", 0.5261, 0.845, 0.0546], ["S", 0.1925, 0.5119, 0.9916], ["S", 0.1933, 0.5119, 0.1185], ["Mo", 0.5263, 0.3462, 0.0553], ["S", 0.1945, 0.0161, 0.9956], ["S", 0.1939, 0.0142, 0.1202], ["Mo", 0.6922, 0.6789, 0.0548], ["S", 0.3592, 0.3451, 0.9922], ["S", 0.3612, 0.3483, 0.1189], ["Mo", 0.8597, 0.0129, 0.0552], ["S", 0.5264, 0.6787, 0.9915], ["S", 0.5266, 0.6797, 0.1179], ["Mo", 0.6933, 0.179, 0.0555], ["S", 0.3582, 0.8456, 0.9921], ["S", 0.3602, 0.8446, 0.1186], ["Mo", 0.8579, 0.5108, 0.0562], ["S", 0.5267, 0.1791, 0.9928], ["S", 0.5276, 0.1807, 0.119], ["Mo", 0.0267, 0.8458, 0.0571], ["S", 0.6934, 0.5125, 0.992], ["S", 0.6918, 0.5131, 0.1186], ["Mo", 0.0263, 0.346, 0.0554], ["S", 0.6935, 0.0129, 0.9918], ["S", 0.6924, 0.0119, 0.1181], ["O", 0.3533, 0.6254, 0.45], ["Sc", 0.3474, 0.0479, 0.6115], ["N", 0.3647, 0.1088, 0.8677], ["O", 0.6324, 0.9513, 0.5557], ["O", 0.1005, 0.4811, 0.5438], ["Sc", 0.576, 0.6957, 0.3025], ["O", 0.5379, 0.779, 0.7769], ["O", 0.5709, 0.4827, 0.4498], ["Sc", 0.6156, 0.3477, 0.609], ["Sc", 0.1107, 0.4233, 0.6888], ["Sc", 0.6975, 0.6851, 0.6644], ["Sc", 0.0003, 0.8173, 0.45], ["O", 0.0085, 0.9174, 0.8137], ["Sc", 0.2434, 0.7769, 0.7071], ["O", 0.3563, 0.8668, 0.5644], ["Sc", 0.2818, 0.9249, 0.4927], ["N", 0.1392, 0.9904, 0.5987], ["O", 0.3674, 0.4554, 0.7594], ["N", 0.7196, 0.7779, 0.8736], ["Sc", 0.5739, 0.9728, 0.6382], ["Sc", 0.8874, 0.264, 0.4306], ["Sc", 0.0922, 0.1307, 0.4087], ["O", 0.092, 0.8746, 0.9009], ["O", 0.2823, 0.3314, 0.4226], ["Sc", 0.7833, 0.9, 0.5504], ["Sc", 0.3719, 0.7577, 0.8251], ["O", 0.4315, 0.8954, 0.4581], ["O", 0.9862, 0.5715, 0.2869], ["Sc", 0.6987, 0.5969, 0.517], ["O", 0.0638, 0.2959, 0.75], ["O", 0.375, 0.6062, 0.5592], ["Sc", 0.5095, 0.6125, 0.4184], ["O", 0.691, 0.0922, 0.4312], ["O", 0.8415, 0.0821, 0.7982], ["Sc", 0.9508, 0.5265, 0.5074], ["O", 0.2302, 0.6049, 0.341], ["Sc", 0.2079, 0.9417, 0.349], ["O", 0.0243, 0.2164, 0.4809], ["O", 0.5387, 0.4305, 0.5524], ["O", 0.5741, 0.4552, 0.8361], ["N", 0.4691, 0.143, 0.4902], ["O", 0.766, 0.7328, 0.5858], ["O", 0.4583, 0.518, 0.3435], ["Sc", 0.0424, 0.5652, 0.373], ["O", 0.1873, 0.1289, 0.7227], ["O", 0.9273, 0.9066, 0.3899], ["O", 0.827, 0.5216, 0.5728], ["Sc", 0.3518, 0.7782, 0.3902], ["N", 0.1789, 0.0333, 0.4607], ["Sc", 0.4742, 0.7761, 0.5117], ["Sc", 0.2267, 0.6611, 0.5872], ["O", 0.6337, 0.7419, 0.4894], ["O", 0.1949, 0.7415, 0.8534], ["O", 0.6937, 0.2695, 0.789], ["Sc", 0.436, 0.636, 0.7144], ["O", 0.5587, 0.7906, 0.3729], ["Sc", 0.207, 0.4295, 0.8162], ["O", 0.2825, 0.6242, 0.6634], ["O", 0.7664, 0.8803, 0.3002], ["O", 0.9402, 0.0881, 0.5857], ["O", 0.2633, 0.3036, 0.5308], ["O", 0.8706, 0.6184, 0.8132], ["O", 0.9525, 0.3651, 0.636], ["O", 0.5218, 0.2799, 0.3793], ["O", 0.6904, 0.6518, 0.7481], ["Sc", 0.9928, 0.7766, 0.594], ["Sc", 0.0451, 0.5972, 0.8029], ["Sc", 0.9002, 0.5163, 0.6612], ["O", 0.1934, 0.2462, 0.8352], ["N", 0.9014, 0.9486, 0.71], ["Sc", 0.2034, 0.9172, 0.8261], ["O", 0.8909, 0.6995, 0.67], ["Sc", 0.7073, 0.4737, 0.3923], ["Sc", 0.5299, 0.1122, 0.747], ["O", 0.6705, 0.0744, 0.706], ["Sc", 0.5224, 0.1064, 0.4094], ["O", 0.2467, 0.6282, 0.7642], ["O", 0.1085, 0.7879, 0.754], ["O", 0.4383, 0.6703, 0.2495], ["Sc", 0.411, 0.292, 0.4823], ["O", 0.3753, 0.5894, 0.8559], ["O", 0.5866, 0.1517, 0.5984], ["Sc", 0.3712, 0.3152, 0.3539], ["O", 0.0832, 0.7394, 0.5233], ["Sc", 0.8937, 0.8056, 0.3172], ["O", 0.1053, 0.6992, 0.6379], ["Sc", 0.7229, 0.9388, 0.7414], ["O", 0.4002, 0.9655, 0.3535], ["Sc", 0.3542, 0.311, 0.7018], ["Sc", 0.8923, 0.7648, 0.8711], ["O", 0.1963, 0.3207, 0.6457], ["Sc", 0.9194, 0.7857, 0.7466], ["Sc", 0.8798, 0.2774, 0.7843], ["Sc", 0.371, 0.4357, 0.593], ["O", 0.8244, 0.2918, 0.5145], ["O", 0.9286, 0.8938, 0.5085], ["O", 0.7371, 0.6228, 0.3382], ["Sc", 0.0993, 0.087, 0.5299], ["O", 0.3971, 0.963, 0.6744], ["O", 0.0737, 0.8302, 0.2927], ["O", 0.9622, 0.4762, 0.7325], ["O", 0.0564, 0.4677, 0.4409], ["O", 0.0198, 0.4195, 0.836], ["O", 0.4927, 0.5231, 0.6606], ["O", 0.9327, 0.1565, 0.3758], ["O", 0.2036, 0.1275, 0.3428], ["Sc", 0.5689, 0.6347, 0.8249], ["O", 0.4682, 0.2621, 0.7541], ["O", 0.8429, 0.6019, 0.4597], ["Sc", 0.2006, 0.4299, 0.4798], ["O", 0.6012, 0.8115, 0.6684], ["Sc", 0.9627, 0.2792, 0.5672], ["Sc", 0.685, 0.4467, 0.7715], ["Sc", 0.036, 0.1025, 0.7809], ["O", 0.8346, 0.3975, 0.3858], ["O", 0.3901, 0.9389, 0.7855], ["Sc", 0.0597, 0.0798, 0.6573], ["Sc", 0.7698, 0.9645, 0.3736], ["O", 0.41, 0.2459, 0.6317], ["N", 0.1428, 0.7694, 0.4046], ["O", 0.6963, 0.4196, 0.6816], ["Sc", 0.3899, 0.2874, 0.8255], ["Sc", 0.6282, 0.1188, 0.5197], ["H", 0.4277, 0.6939, 0.2131], ["H", 0.0047, 0.5272, 0.2569], ["H", 0.2669, 0.5961, 0.3064], ["H", 0.0328, 0.6779, 0.2803], ["H", 0.7317, 0.8733, 0.8835], ["H", 0.4587, 0.1139, 0.8739], ["H", 0.3236, 0.1055, 0.9053], ["H", 0.1259, 0.8224, 0.9209]]}, "structure_after_r2scan": {"lattice_angstrom": [[11.0, 0.0, 0.0], [-5.5, 9.526, 0.0], [0.0, 0.0, 24.601]], "sites_fractional": [["Mo", 0.2263, 0.6761, 0.0721], ["S", 0.8928, 0.3433, 0.0087], ["S", 0.8926, 0.3431, 0.1358], ["Mo", 0.3929, 0.0102, 0.0723], ["S", 0.0594, 0.6763, 0.0093], ["S", 0.0596, 0.6763, 0.1358], ["Mo", 0.2261, 0.1769, 0.0725], ["S", 0.8931, 0.8434, 0.0087], ["S", 0.8923, 0.8431, 0.1359], ["Mo", 0.393, 0.5104, 0.072], ["S", 0.0597, 0.1768, 0.0087], ["S", 0.059, 0.1767, 0.1358], ["Mo", 0.5598, 0.8429, 0.0717], ["S", 0.2261, 0.5098, 0.0084], ["S", 0.2264, 0.51, 0.1357], ["Mo", 0.5593, 0.3435, 0.072], ["S", 0.2264, 0.0106, 0.0094], ["S", 0.2264, 0.0104, 0.1361], ["Mo", 0.7262, 0.6768, 0.0718], ["S", 0.3924, 0.3433, 0.0085], ["S", 0.3932, 0.3441, 0.1357], ["Mo", 0.8927, 0.0099, 0.0722], ["S", 0.5596, 0.6764, 0.0079], ["S", 0.5605, 0.6768, 0.1353], ["Mo", 0.726, 0.1765, 0.0721], ["S", 0.3926, 0.8433, 0.0083], ["S", 0.3932, 0.8431, 0.1351], ["Mo", 0.8925, 0.5097, 0.0723], ["S", 0.5592, 0.1765, 0.0085], ["S", 0.5596, 0.1771, 0.1355], ["Mo", 0.0596, 0.8436, 0.0726], ["S", 0.7263, 0.5101, 0.0083], ["S", 0.7257, 0.5101, 0.1355], ["Mo", 0.0596, 0.3436, 0.0722], ["S", 0.7265, 0.01, 0.0083], ["S", 0.7257, 0.0094, 0.1355], ["O", 0.3487, 0.6225, 0.4438], ["Sc", 0.332, 0.0364, 0.6099], ["N", 0.3369, 0.1177, 0.871], ["O", 0.6227, 0.9408, 0.5514], ["O", 0.0767, 0.4653, 0.54], ["Sc", 0.5798, 0.7086, 0.2979], ["O", 0.5295, 0.7801, 0.7724], ["O", 0.5706, 0.4779, 0.4408], ["Sc", 0.6001, 0.337, 0.6001], ["Sc", 0.0903, 0.4146, 0.6779], ["Sc", 0.6763, 0.6575, 0.6609], ["Sc", 0.9956, 0.8209, 0.4466], ["O", 0.0021, 0.9207, 0.8113], ["Sc", 0.2088, 0.7561, 0.6967], ["O", 0.3458, 0.8668, 0.562], ["Sc", 0.2777, 0.92, 0.4814], ["N", 0.1278, 0.9852, 0.5971], ["O", 0.3603, 0.4585, 0.7556], ["N", 0.7084, 0.7732, 0.8734], ["Sc", 0.5525, 0.9587, 0.632], ["Sc", 0.884, 0.2615, 0.4261], ["Sc", 0.0935, 0.137, 0.4061], ["O", 0.0728, 0.8622, 0.9045], ["O", 0.2862, 0.3369, 0.4171], ["Sc", 0.7707, 0.886, 0.5481], ["Sc", 0.367, 0.7684, 0.8197], ["O", 0.4404, 0.8905, 0.4609], ["O", 0.9718, 0.5814, 0.2948], ["Sc", 0.6932, 0.5897, 0.5102], ["O", 0.0539, 0.2995, 0.7427], ["O", 0.3438, 0.5809, 0.5487], ["Sc", 0.5019, 0.6058, 0.4119], ["O", 0.6911, 0.0827, 0.4201], ["O", 0.8286, 0.0862, 0.7925], ["Sc", 0.9372, 0.5168, 0.5013], ["O", 0.2352, 0.628, 0.3386], ["Sc", 0.2217, 0.9531, 0.3466], ["O", 0.0171, 0.2118, 0.4773], ["O", 0.5257, 0.421, 0.5441], ["O", 0.5604, 0.4559, 0.8319], ["N", 0.4732, 0.1478, 0.4658], ["O", 0.7338, 0.7123, 0.5824], ["O", 0.4533, 0.5257, 0.3351], ["Sc", 0.0559, 0.5843, 0.3748], ["O", 0.1784, 0.1327, 0.7199], ["O", 0.9218, 0.9107, 0.3895], ["O", 0.8119, 0.5172, 0.5631], ["Sc", 0.3739, 0.7971, 0.3876], ["N", 0.1696, 0.0332, 0.46], ["Sc", 0.4683, 0.7612, 0.5087], ["Sc", 0.206, 0.6582, 0.5769], ["O", 0.6305, 0.7351, 0.4837], ["O", 0.1851, 0.7432, 0.8496], ["O", 0.6927, 0.281, 0.7775], ["Sc", 0.418, 0.6375, 0.7089], ["O", 0.562, 0.7921, 0.3703], ["Sc", 0.1986, 0.436, 0.8096], ["O", 0.2609, 0.614, 0.6548], ["O", 0.7671, 0.898, 0.296], ["O", 0.9264, 0.0765, 0.5804], ["O", 0.2532, 0.293, 0.5253], ["O", 0.8621, 0.6202, 0.8085], ["O", 0.9206, 0.3491, 0.6298], ["O", 0.5315, 0.304, 0.3549], ["O", 0.6837, 0.6527, 0.7444], ["Sc", 0.9784, 0.7745, 0.5856], ["Sc", 0.0378, 0.6037, 0.7976], ["Sc", 0.8842, 0.514, 0.6535], ["O", 0.1804, 0.2528, 0.8304], ["N", 0.895, 0.955, 0.7083], ["Sc", 0.1956, 0.9212, 0.8265], ["O", 0.8838, 0.704, 0.6641], ["Sc", 0.7089, 0.4851, 0.3811], ["Sc", 0.5198, 0.1126, 0.7439], ["O", 0.6516, 0.0678, 0.6982], ["Sc", 0.5621, 0.1552, 0.3896], ["O", 0.2451, 0.6407, 0.758], ["O", 0.1053, 0.7971, 0.751], ["O", 0.4297, 0.7008, 0.2534], ["Sc", 0.4039, 0.2886, 0.4751], ["O", 0.3646, 0.5958, 0.8512], ["O", 0.5586, 0.1378, 0.5865], ["Sc", 0.3662, 0.3229, 0.344], ["O", 0.0812, 0.7257, 0.5191], ["Sc", 0.8983, 0.8283, 0.3131], ["O", 0.0824, 0.686, 0.6284], ["Sc", 0.7103, 0.9383, 0.7355], ["O", 0.4176, 0.9836, 0.3507], ["Sc", 0.345, 0.3114, 0.6977], ["Sc", 0.884, 0.7675, 0.8657], ["O", 0.1778, 0.3095, 0.6385], ["Sc", 0.9126, 0.7898, 0.7411], ["Sc", 0.8734, 0.2814, 0.7778], ["Sc", 0.3546, 0.4216, 0.588], ["O", 0.8039, 0.2745, 0.5066], ["O", 0.9235, 0.8647, 0.5142], ["O", 0.7383, 0.6439, 0.3304], ["Sc", 0.0903, 0.0827, 0.5285], ["O", 0.3759, 0.948, 0.6732], ["O", 0.0772, 0.8388, 0.2933], ["O", 0.9691, 0.495, 0.7224], ["O", 0.0511, 0.467, 0.4369], ["O", 0.0111, 0.4246, 0.829], ["O", 0.4666, 0.5145, 0.6563], ["O", 0.9398, 0.1638, 0.3707], ["O", 0.2033, 0.1278, 0.34], ["Sc", 0.5551, 0.6364, 0.8218], ["O", 0.4586, 0.2632, 0.7501], ["O", 0.8465, 0.6043, 0.4493], ["Sc", 0.1974, 0.4328, 0.4797], ["O", 0.5853, 0.8025, 0.6637], ["Sc", 0.9363, 0.263, 0.561], ["Sc", 0.6712, 0.4519, 0.7677], ["Sc", 0.0225, 0.1036, 0.777], ["O", 0.8068, 0.3747, 0.3846], ["O", 0.3963, 0.9633, 0.7943], ["Sc", 0.0497, 0.079, 0.6541], ["Sc", 0.7684, 0.9739, 0.3714], ["O", 0.3993, 0.2424, 0.6269], ["N", 0.1627, 0.7894, 0.4067], ["O", 0.6793, 0.4369, 0.6714], ["Sc", 0.3748, 0.2896, 0.8203], ["Sc", 0.6031, 0.0949, 0.506], ["H", 0.4189, 0.7548, 0.2245], ["H", 0.9724, 0.5297, 0.2637], ["H", 0.2773, 0.6264, 0.3037], ["H", 0.0237, 0.6901, 0.2859], ["H", 0.7042, 0.8578, 0.8879], ["H", 0.4224, 0.1132, 0.8837], ["H", 0.2819, 0.1145, 0.9048], ["H", 0.1062, 0.8041, 0.9204]]}, "definitions": "The barrier for holes is the channel's valence edge less the insulator's, and that for electrons is the insulator's conduction edge less the channel's. By our own rule, the glass's valence edge passes over one filled level for every 20 anions, which in oxides usually puts it 0.2 to 0.7 eV under the highest, and with nitrogen can put it further. Its conduction edge passes over up to as many empty levels that are spread over fewer than ten atoms.", "run_times": ["r²SCAN and HSE06 on the channel in our DFT code, 2 runs (3 to 12 atoms): 8 to 30 s each on 16 vCPUs (AMD EPYC, Intel Xeon).", "melt, quench and vibrations of the glass with PET-MAD, 6 runs (107 atoms): 2,250 to 2,379 s each on 4 vCPUs (AMD EPYC).", "r²SCAN relaxation of the glass in our DFT code, 6 runs (107 atoms): 133 to 619 s each on 16 vCPUs (AMD EPYC, Intel Xeon).", "levels of the glass in our DFT code, once with HSE06 and twice with dielectric-dependent PBE0, 6 runs (107 atoms): 190 to 621 s each on 16 vCPUs (AMD EPYC, Intel Xeon).", "melt and quench of the film with PET-MAD, 16 runs (131 atoms): 972 to 2,315 s each on 4 vCPUs (AMD EPYC, Intel Xeon).", "relaxation of the sheet on the film with PET-MAD and D3, 16 runs (167 atoms): 292 to 710 s each on 4 vCPUs (AMD EPYC, Intel Xeon).", "r²SCAN+rVV10 relaxation of the stack in our DFT code, 16 runs (167 atoms): 60 to 296 s each on 16 vCPUs (AMD EPYC, Intel Xeon)."]}